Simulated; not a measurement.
{"formula": "Na4UO2(CO3)3", "space_group": "Cc", "property": "piezoelectric response", "method": {"name": "r²SCAN, from the Berry phases and stresses of strained cells, the Born charges and the vibrations at Γ, at 0 K", "program": "dft", "known_error": "In our tests of r²SCAN on three crystals like wurtzite, d₃₃ was 2 to 20% from the measured one, and a soft crystal's coefficients, or those whose electrons' and atoms' parts largely cancel, can be much further off."}, "notes": ["The coefficients are the independent ones of one domain, in Voigt's notation, with x along a and y in the plane of a and b. e is for a held strain, and d for a free crystal. Both change sign in the inverted crystal.", "The values leave out spin–orbit coupling.", "The remaining notes are on the crystal's structure and ground state.", "Where empty 5f levels set the gap, that in r²SCAN can be far narrower than a hybrid functional's, and we haven't tested it against measurement.", "With spin–orbit coupling a gap in r²SCAN is usually too narrow, so it needn't be nearer the real one than the gap without."], "structure": {"cell": {"a": 9.26, "b": 16.042, "c": 6.42, "beta": 92.13}, "sites": [["Na", "4a", 0, 0.0039, 0], ["Na", "4a", 0.0886, 0.2186, 0.7919], ["Na", "4a", 0.1312, 0.4364, 0.7944], ["Na", "4a", 0.285, 0.1518, 0.2121], ["U", "4a", 0.0022, 0.3338, 0.2567], ["C", "4a", 0.2942, 0.036, 0.7953], ["C", "4a", 0.3011, 0.3729, 0.2201], ["C", "4a", 0.41, 0.3357, 0.7376], ["O", "4a", 0.0418, 0.1878, 0.2004], ["O", "4a", 0.1981, 0.4283, 0.1948], ["O", "4a", 0.2, 0.0199, 0.2931], ["O", "4a", 0.2548, 0.2973, 0.243], ["O", "4a", 0.2646, 0.1145, 0.8297], ["O", "4a", 0.3239, 0.2748, 0.7812], ["O", "4a", 0.3717, 0.4105, 0.7323], ["O", "4a", 0.4323, 0.3918, 0.2236], ["O", "4a", 0.4293, 0.0218, 0.7613], ["O", "4a", 0.4738, 0.1639, 0.473], ["O", "4a", 0.5304, 0.1679, 0.0407]], "relaxed_in": "r²SCAN", "starting_structure": "a measured one from the Crystallography Open Database"}, "values": {"largest_longitudinal_e_C_per_m2": 0.22, "largest_longitudinal_d_pC_per_N": 3.7, "largest_shear_d_pC_per_N": 7.0, "size_of_hydrostatic_d_pC_per_N": null, "largest_longitudinal_g_mV_m_per_N": 61.1, "largest_thickness_coupling_k2_percent": 0.9, "largest_shear_thickness_coupling_k2_percent": 2.3, "largest_clamped_film_e31f_C_per_m2": 0.3, "largest_harvesting_figure_GPa": 1.5, "e_C_per_m2": {"e11": 0.17, "e12": -0.15, "e13": 0.02, "e15": -0.04, "e24": 0.03, "e26": -0.21, "e31": -0.18, "e32": 0.07, "e33": -0.04, "e35": -0.02}, "d_pC_per_N": {"d11": 2.6, "d12": -2.5, "d13": -0.1, "d15": -3.2, "d24": 2.8, "d26": -6.4, "d31": -2.4, "d32": 1.6, "d33": -0.5, "d35": -1.6}, "elastic_constants_GPa": {"C11": 97.8, "C12": 37.7, "C13": 20.0, "C22": 101, "C23": 19.3, "C33": 64.9, "C44": 11.1, "C55": 13.6, "C66": 32.8, "C15": -3.6, "C25": -4.0, "C35": -6.1, "C46": 0.5}}, "ground_state": {"method": "r²SCAN", "program": "dft", "energy_above_hull_meV_per_atom": 0, "magnetic_order": "none"}, "notes_on_the_results": {"notes": ["The longitudinal e is largest in size along (x, y, z) = (−0.93, 0.00, 0.36), at −0.22 C/m². Of that, +0.24 comes from the electrons with the atoms held, and −0.46 from the atoms' shifts.", "A plate's most nearly longitudinal thickness vibration has a coupling k² of up to 0.9%, with the plate's normal along (x, y, z) = (−0.88, 0.00, 0.47). Along it, the static permittivity with the cell held is 6.7, and the stiffness against stretching is 85 GPa. A shear thickness vibration's k² is up to 2.3%, with the normal along b. Its motion is along (x, y, z) = (1.00, 0.00, 0.02), with an e of 0.21 C/m² in size and a stiffness at zero field of 32.8 GPa. The static permittivity along that normal is 6.4.", "In a film that its substrate holds in the plane, the transverse coefficient e₃₁,f, which is the charge on its faces for a stretch in the plane, is up to 0.30 C/m² in size, with the film's normal along (x, y, z) = (−0.43, 0.82, 0.37). With that normal, e₃₁,f is −0.30 C/m² for a stretch along (x, y, z) = (0.86, 0.49, −0.10), against −0.04 for one across that. Of the −0.30, +0.33 comes from the electrons with the atoms held, and −0.63 from the atoms' shifts. The harvesting figure e₃₁,f²/ε is up to 1.5 GPa, with the normal along (x, y, z) = (−0.44, 0.83, 0.33), where the film's relative permittivity is 6.6.", "In size, the largest longitudinal d is 3.7 pC/N, along (x, y, z) = (−0.93, 0.00, 0.36). The largest voltage coefficient g of a plate with electrodes on its faces, which is d over the free crystal's permittivity, both along its normal, is 61.1 mV m/N, along (x, y, z) = (−0.94, 0.00, 0.35). The largest shear coefficient of any cut is 7.0 pC/N in size, with the field along b, and the shear in a plane that contains the field. The hydrostatic coefficient is left out. We give no slope with pressure for a crystal with uranium."]}, "run_times": {"this_property": ["r²SCAN DFPT Γ-point phonons, permittivity and Born charges with their ground state (38 atoms, 36 k-points, 4×4×4 k-mesh for the field's response in a reduced basis): 87 min on 16 vCPUs (Intel Xeon).", "r²SCAN single point with Berry-phase polarisation, 9 runs (38 atoms, 36 k-points): 48 s to 2.6 min each on 16 vCPUs, summing to 14 min.", "Together these used 27 vCPU-hours."]}}